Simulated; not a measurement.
{"formula": "VRhAu", "space_group": "Cmcm", "property": "magnetic ground state among collinear orders", "method": {"name": "r²SCAN", "program": "dft", "known_error": "On metals of V to Ni other than oxides and halides in our tests, it told rightly whether a magnet has a net moment or is an antiferromagnet in 82 of 96, made strong magnets' net moments 14% too large on average, and gave moments to 13 of 22 that have no magnetic order. Its competing phases and elements may have used any of our builds. Put on one zero, their energies agreed within 0.13 meV per atom in nine of ten, but about one magnetic run in fifty ended in another state."}, "notes": ["The values leave out spin–orbit coupling."], "values": {"magnetic_order": "none", "kind_of_order_is_decided_in_this_method": true, "net_moment_μB_per_formula_unit": 0.0}, "structure": {"cell": {"a": 2.761, "b": 16.605, "c": 3.924}, "sites": [["V", "4c", 0, 0.0429, 0.25], ["Rh", "4c", 0, 0.4031, 0.25], ["Au", "4c", 0, 0.2017, 0.25]], "relaxed_in": "r²SCAN", "starting_structure": "a calculated one from the Alexandria database"}, "ground_state": {"method": "r²SCAN", "program": "dft", "energy_above_hull_meV_per_atom": 74}, "notes_on_the_results": {"notes": ["No lower state came from starting with parallel or opposed spins."]}}